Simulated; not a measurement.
{"formula": "KPrTe2", "space_group": "R-3m", "property": "effective masses", "method": {"name": "r²SCAN+rVV10 without spin–orbit coupling or phonons, as the bare bands' conductivity masses, averaged over each edge's carriers at 300 K", "program": "Our DFT code and BoltzTraP2 26.3.1", "known_error": "We have no test with 4f electrons in the core, and in our tests against HSE06 with spin–orbit coupling, r²SCAN's mean masses were 8% off for the electrons of 12 semiconductors and 13% off for the holes of nine, which were mostly too light."}, "notes": ["A carrier's mass is the harmonic mean over directions.", "The distance to the next band is the least at one k-point, among the states within 0.1 eV of the edge.", "Spin–orbit coupling on its heavy atoms can change the masses markedly.", "Real 4f levels, which are left out, can lie within the gap, and then take the place of a band edge.", "Spin–orbit coupling splits a degenerate valence top, and can make the holes' density-of-states mass lighter.", "Coordinates of k are in the reciprocal axes of the conventional cell.", "The remaining notes are on the crystal's structure and ground state.", "Pr is calculated as trivalent, with its 4f electrons held in the core, so their moment and levels are left out. Its PAW file is pslibrary's, regenerated with an added f projector that was set by agreement with VASP.", "The gap in r²SCAN+rVV10 is typically 20 to 30% too narrow, by our tests.", "With spin–orbit coupling a gap in r²SCAN+rVV10 is usually too narrow, so it needn't be nearer the real one than the gap without.", "The ground state's values with spin–orbit coupling are our DFT code's without it, plus the changes that VASP finds in r²SCAN, since our DFT code can't add it with our PAW files that hold 4f electrons in the core."], "caution": "The crystal's structure or ground state is in some doubt; see the notes after the results.", "structure": {"cell": {"a": 4.615, "c": 24.342}, "sites": [["K", "3a", 0, 0, 0], ["Pr", "3b", 0, 0, 0.5], ["Te", "6c", 0, 0, 0.2401]], "relaxed_in": "r²SCAN+rVV10", "starting_structure": "a measured one from the Crystallography Open Database"}, "values": {"electron_mass_mₑ": 0.48, "electron_masses_by_direction_mₑ": {"in the ab plane": 0.41, "along c": 0.7}, "electron_density_of_states_mass_mₑ": 1.3, "effective_density_of_conduction_states_at_300_K_per_cm3": 3.6e+19, "conduction_bottom_at": "zone-boundary point k = (0, 0.5, 1)", "distance_to_the_next_conduction_band_eV": 1.98, "hole_mass_mₑ": 0.55, "hole_masses_by_direction_mₑ": {"in the ab plane": 0.41, "along c": 1.9}, "hole_density_of_states_mass_mₑ": 1.0, "effective_density_of_valence_states_at_300_K_per_cm3": 2.6e+19, "valence_top_at": "Γ", "distance_to_the_next_valence_band_eV": 0.0}, "ground_state": {"method": "r²SCAN+rVV10", "program": "our DFT code", "energy_above_hull_meV_per_atom": 0, "magnetic_order_without_4f_moments": "none"}, "notes_on_the_results": {"notes": ["Two bands meet at the valence top.", "The remaining notes are on the crystal's structure and ground state.", "Learned potentials relaxed some other structures of this formula and put them higher, and DFT didn't calculate them, so one may still be lower.", "The ground state's band edges weren't searched for again with spin–orbit coupling, so its gap with that may be too wide."]}, "run_times": {"this_property": ["Our DFT code, r²SCAN+rVV10 single point with band energies, 4 runs (4 atoms, 64 k-points): from 6 s (bands at 48 k-points) to 20 s (bands at 249 k-points) on 4 vCPUs (AMD EPYC), summing to 62 s.", "Our DFT code, r²SCAN+rVV10 single point with band energies, 2 runs (4 atoms, 64 k-points, bands at 320 k-points): 8 to 9 s each on 16 vCPUs (AMD EPYC).", "BoltzTraP2, band interpolation and Boltzmann transport (4 atoms, 4 bands, 731 irreducible k-points): 34 s on 4 vCPUs (AMD EPYC).", "Together these used 11 vCPU-minutes."]}}